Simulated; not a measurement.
{"formula": "Sc2IrIn", "space_group": "P4/mmm", "property": "relaxed structure and formation energy", "method": {"name": "r²SCAN", "program": "dft", "known_error": "On alloys and other crystals with few anions or none in our tests, it missed measured formation enthalpies by 0.05 eV per atom and volumes by 1.5% on average. Its competing phases and elements may have used any of our builds. Put on one zero, their energies agreed within 0.13 meV per atom in nine of ten, but about one magnetic run in fifty ended in another state."}, "notes": ["A learned potential took the relaxation's first steps, and DFT finished it. No distortion of lower symmetry was looked for, except any that an order of spins or orbitals brings, so the crystal may be unstable against one.", "The values with spin–orbit coupling rest on a further run, with no atom moved. All the others leave it out.", "The hull is built from a list of measured and predicted phases of these elements, in the same method. Most of those were relaxed by a learned potential and then loosely by DFT, which in a few left the potential's cell as it was.", "In our tests the cohesive energies of 22 transition metals missed by 0.4 eV per atom on average, and a compound carries its elements' errors in proportion.", "The states at the Fermi level are averaged over about 0.1 eV.", "The formation energy is relative to hcp Sc (ferromagnetic in r²SCAN, unlike the real metal; the moments lower that metal by about 40 meV per Sc atom), fcc Ir and tetragonal In.", "Our list of phases has no other structure of this formula, so none was compared."], "values": {"formation_energy_eV_per_atom": -0.835, "energy_above_hull_meV_per_atom": 9, "cohesive_energy_eV_per_atom": 5.23, "band_gap_eV": 0.0, "states_at_fermi_level_per_eV_per_atom": 0.51, "unenhanced_sommerfeld_coefficient_mJ_per_K2_per_mol_of_atoms": 1.2, "density_g_per_cm3": 8.42, "volume_Å3_per_atom": 19.56, "magnetic_order": "none", "formation_energy_with_spin_orbit_eV_per_atom": -0.827, "band_gap_with_spin_orbit_eV": 0.0, "states_at_fermi_level_with_spin_orbit_per_eV_per_atom": 0.51, "dimensions_of_bonding": 3, "is_polar": false, "nearest_neighbours_Å": {"Sc–Ir": 2.78, "In–In": 3.14}, "neighbours": {"Sc": "4 Ir at 2.78 Å, 5 Sc (4 at 3.14 and 1 at 3.34 Å) and 4 In at 3.19 Å", "Ir": "8 Sc at 2.78 Å and 4 Ir at 3.14 Å [distorted cuboctahedron]", "In": "4 In at 3.14 Å and 8 Sc at 3.19 Å [cuboctahedron]"}, "shortest_distances_of_other_pairs_Å": {"Ir–In": 3.96}, "lowest_mixture_of_other_formulas": [{"formula": "Sc3Ir2In", "space_group": "P4/mmm", "share_of_atoms": 0.75, "formation_energy_eV_per_atom": -0.94, "structure_is_from": "Alexandria"}, {"formula": "ScIn", "space_group": "P4/mmm", "share_of_atoms": 0.25, "formation_energy_eV_per_atom": -0.556, "structure_is_from": "the Materials Project"}], "energy_above_that_mixture_meV_per_atom": 9}, "structure": {"cell": {"a": 3.142, "c": 7.928}, "sites": [["Sc", "2g", 0, 0, 0.2107], ["Ir", "1c", 0.5, 0.5, 0], ["In", "1d", 0.5, 0.5, 0.5]], "relaxed_in": "r²SCAN", "before_relaxation": {"source": "a calculated one, made by putting other elements into a structure from the Materials Project or the Crystallography Open Database and relaxing it with the learned potential PET-OMat", "space_group": "P4/mmm", "cell": {"a": 3.224, "c": 7.586}, "sites": [["Sc", "2g", 0, 0, 0.216], ["Ir", "1c", 0.5, 0.5, 0], ["In", "1d", 0.5, 0.5, 0.5]]}}, "notes_on_the_results": {"notes": ["The relaxed crystal is itself among the listed phases, one from Alexandria.", "No lower state came from starting with parallel spins."]}, "run_times": {"relaxation_and_ground_state": ["r²SCAN single point, 4 runs (4 atoms): from 6 s (100 k-points, spin-polarised) to 11 s (384 k-points, spin-polarised, light settings) on 4 vCPUs (AMD EPYC), summing to 31 s.", "r²SCAN relaxation (4 atoms, 486 k-points, 5 steps): 10 s on 4 vCPUs (AMD EPYC).", "r²SCAN relaxation (4 atoms, 2,700 k-points, 5 steps): 13 s on 16 vCPUs (AMD EPYC).", "r²SCAN single point with band energies (4 atoms, 588 k-points, bands at 256 k-points): 11 s on 4 vCPUs (AMD EPYC).", "r²SCAN single point with density of states (4 atoms, 2,000 k-points): 13 s on 4 vCPUs (AMD EPYC).", "r²SCAN+SOC single point with density of states (4 atoms, 2,000 k-points): 17 s on 16 vCPUs (AMD EPYC).", "Together these used 12 vCPU-minutes."]}}